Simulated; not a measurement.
{"material": "amorphous Al₄₈Hf₂₆Mg₂₁Si₅ oxynitride with 43% N", "family": "amorphous high-κ oxides", "design": {"base": "Al", "second": "Hf", "second_percent": 26, "third": "Si", "third_percent": 5, "fourth": "Mg", "fourth_percent": 21, "nitrogen": 43}, "nominal_atomic_percent": {"Al": 21.09, "Hf": 11.42, "Mg": 9.23, "N": 24.1, "O": 31.95, "Si": 2.2}, "method": "One cell of this glass, which learned potentials quenched from the melt and DFT then relaxed. One cell's values scatter about the glass's. Springs kept the hot anions from pairing. So fast a quench leaves more disorder than a real glass has, and the composition may really crystallise or unmix. VASP then calculated the cells in r²SCAN+rVV10 at one k-point, without spin. A cell counts as relaxed if no force is over 0.15 eV/Å. A learned potential proposes how the ions follow a strain or a field, and directions in which it slides are pinned. That can leave one cell's modulus a fifth too high. The moduli are Voigt's averages, an upper bound. Neighbours are counted within 1.32 times the cation's usual distance to its three nearest anions, and their means are over the cations. The mean bond length averages each kind of bond's median. The formation energy is from the elements' crystals and molecules, whose runs had their own cutoff and k-meshes, with no correction. The electrons' responses are plain r²SCAN's. The spectrum is of independent electrons on a finer mesh, with the empty bands raised by HSE06's shift. Tauc's line is fitted where α is 30,000 to 200,000 per cm, and no gap is given where it ends well below the cells' lowest transitions. The index is at 633 nm, from ε∞ in a finite field, with that spectrum's dispersion.", "check_against_measurements": {"summary": "Against measurements on dense films and bulk glasses of oxides and oxynitrides, this method's mean error, and its root-mean-square error in a change, were: density 1% low and 5% (45 cases); Young's modulus 18% low and 21% (29 cases); index 1% high and 3% (34 cases); dielectric constant κ 3% low and 37% (76 cases); Tauc gap 13% low and 23% (31 cases, and 1 with no value). Over amorphous materials of all sorts, they were 1% high and 2% for 50 bond lengths, and 1% high and 13% for 53 coordination numbers. No formation energy or thermal conductivity was compared.", "properties": {"density": {"bar": "met", "least_change_taken_as_resolved": "12%"}, "Young's modulus": {"bar": "missed, with an error in a change of 21% (23% among films), against a bar of 11% and 64% for predicting no change", "least_change_taken_as_resolved": "26%"}, "refractive index": {"bar": "missed, with an error in a change of 4.1% among films, against a bar of 3.5% and 19% for predicting no change", "least_change_taken_as_resolved": "7%"}, "dielectric constant κ": {"bar": "missed, with an error in a change of 37% (45% among films), against a bar of 15% and 90% for predicting no change", "least_change_taken_as_resolved": "57%"}, "Tauc gap": {"bar": "missed, with an error in a change of 23%, against a bar of 9% and 39% for predicting no change", "least_change_taken_as_resolved": "26%"}, "mean bond length": {"bar": "missed, with an error in a change of 2.7% among films, against a bar of 2% and 22% for predicting no change", "least_change_taken_as_resolved": "4%"}, "mean coordination number": {"bar": "missed, with an error in a change of 13% (15% among films), against a bar of 10% and 69% for predicting no change", "least_change_taken_as_resolved": "17%"}}}, "atoms_in_the_cell": {"Al": 22, "Hf": 11, "Mg": 9, "N": 24, "O": 32, "Si": 2}, "density_g_per_cm3": 5.211, "youngs_modulus_gpa": 161.294, "mean_coordination": 4.682, "mean_bond_length_angstrom": 1.974, "formation_energy_ev_per_atom": -2.442, "bulk_modulus_gpa": 124.776, "shear_modulus_gpa": 62.782, "failures": [], "structure_from_the_learned_potential": {"cubic_cell_side_angstrom": 10.555, "positions_angstrom": {"Al": [[2.325, 6.408, 10.197], [9.034, 7.761, 5.532], [4.532, 8.681, 4.9], [7.733, 3.227, 4.498], [0.287, 4.268, 5.652], [8.027, 6.47, 8.653], [4.824, 2.34, 1.587], [5.61, 1.149, 5.52], [3.713, 4.425, 0.924], [5.456, 9.986, 1.975], [10.136, 5.069, 10.327], [7.732, 3.668, 9.125], [0.403, 0.526, 2.437], [0.781, 1.188, 5.441], [5.004, 2.082, 8.6], [3.157, 8.305, 7.777], [1.496, 8.696, 5.37], [8.493, 0.324, 4.766], [4.496, 9.478, 9.566], [8.165, 4.868, 1.772], [3.215, 0.863, 3.674], [6.663, 1.038, 10.365]], "Hf": [[2.018, 3.898, 8.1], [0.011, 7.359, 2.311], [5.365, 5.578, 3.504], [3.015, 8.499, 2.091], [9.43, 9.746, 7.538], [1.855, 0.818, 8.086], [6.653, 8.723, 6.946], [8.203, 9.007, 10.443], [0.968, 9.063, 10.113], [5.064, 5.996, 8.69], [0.063, 3.654, 2.428]], "Mg": [[2.159, 2.137, 0.648], [4.68, 3.633, 6.008], [2.888, 3.649, 3.51], [7.909, 1.428, 2.366], [7.517, 5.142, 6.413], [9.935, 1.62, 9.992], [0.239, 6.792, 7.815], [7.371, 7.808, 3.342], [5.69, 7.215, 0.972]], "N": [[0.825, 2.684, 6.703], [3.738, 5.109, 7.426], [10.029, 5.486, 1.558], [4.706, 3.981, 2.412], [9.026, 3.77, 5.873], [4.062, 5.882, 10.449], [4.924, 8.045, 8.277], [9.602, 0.922, 6.158], [6.083, 1.091, 1.526], [1.267, 5.459, 6.61], [4.469, 8.992, 0.734], [7.114, 1.485, 4.498], [8.06, 7.049, 6.909], [6.849, 5.037, 8.356], [1.598, 7.443, 0.911], [2.798, 9.797, 8.891], [6.896, 6.053, 2.272], [7.649, 9.674, 8.45], [4.117, 9.777, 3.465], [3.015, 7.743, 5.964], [8.086, 9.299, 5.516], [1.399, 1.263, 3.789], [8.569, 3.418, 2.859], [0.136, 0.073, 8.896]], "O": [[3.353, 2.32, 7.907], [5.305, 0.454, 9.321], [6.383, 4.394, 4.991], [5.841, 7.507, 4.763], [0.044, 8.226, 6.33], [1.299, 5.005, 9.728], [6.945, 8.944, 1.765], [9.758, 8.687, 1.116], [3.362, 1.537, 2.077], [4.108, 1.956, 4.799], [8.608, 4.049, 0.079], [6.483, 2.568, 9.552], [9.354, 0.264, 3.179], [4.095, 6.958, 2.686], [9.221, 7.208, 3.896], [1.911, 7.417, 8.75], [0.155, 1.931, 1.29], [7.205, 7.266, 10.033], [1.326, 8.362, 3.639], [0.963, 4.209, 4.071], [1.435, 10.138, 1.275], [1.7, 10.355, 6.168], [3.542, 5.068, 4.866], [9.817, 8.213, 9.138], [2.071, 3.978, 1.608], [5.232, 9.969, 5.994], [1.319, 2.374, 9.418], [9.028, 2.62, 8.41], [8.323, 0.562, 0.18], [4.046, 2.897, 10.525], [9.559, 5.641, 8.814], [5.714, 2.207, 6.96]], "Si": [[2.867, 5.915, 6.126], [9.585, 2.478, 6.875]]}}, "structure_relaxed_by_dft": {"cubic_cell_side_angstrom": 10.545, "positions_angstrom": {"Al": [[2.32, 6.399, 10.177], [9.022, 7.755, 5.525], [4.524, 8.672, 4.891], [7.726, 3.219, 4.493], [0.294, 4.264, 5.653], [8.019, 6.465, 8.649], [4.827, 2.338, 1.58], [5.601, 1.162, 5.525], [3.696, 4.412, 0.917], [5.442, 9.984, 1.969], [10.133, 5.057, 10.33], [7.735, 3.669, 9.121], [0.398, 0.511, 2.43], [0.77, 1.19, 5.429], [4.995, 2.101, 8.619], [3.143, 8.301, 7.775], [1.494, 8.683, 5.365], [8.47, 0.324, 4.764], [4.494, 9.478, 9.551], [8.175, 4.853, 1.781], [3.209, 0.864, 3.668], [6.67, 1.042, 10.346]], "Hf": [[2.012, 3.887, 8.104], [0.004, 7.36, 2.308], [5.368, 5.562, 3.495], [3.011, 8.48, 2.077], [9.416, 9.727, 7.529], [1.86, 0.816, 8.063], [6.635, 8.719, 6.941], [8.183, 9.0, 10.447], [0.96, 9.051, 10.092], [5.067, 6.003, 8.694], [0.081, 3.635, 2.426]], "Mg": [[2.157, 2.106, 0.641], [4.682, 3.644, 6.01], [2.893, 3.641, 3.511], [7.912, 1.417, 2.357], [7.514, 5.141, 6.404], [9.932, 1.617, 9.977], [0.221, 6.788, 7.812], [7.356, 7.799, 3.337], [5.679, 7.206, 0.978]], "N": [[0.82, 2.68, 6.701], [3.742, 5.121, 7.423], [10.024, 5.483, 1.573], [4.689, 3.978, 2.405], [9.018, 3.773, 5.861], [4.057, 5.874, 10.44], [4.914, 8.043, 8.267], [9.587, 0.924, 6.143], [6.086, 1.086, 1.519], [1.268, 5.454, 6.613], [4.466, 8.98, 0.728], [7.098, 1.483, 4.496], [8.064, 7.048, 6.91], [6.839, 5.033, 8.346], [1.599, 7.429, 0.912], [2.789, 9.79, 8.889], [6.897, 6.047, 2.262], [7.637, 9.672, 8.446], [4.112, 9.771, 3.459], [3.018, 7.734, 5.955], [8.086, 9.296, 5.53], [1.394, 1.273, 3.775], [8.578, 3.402, 2.864], [0.146, 0.068, 8.886]], "O": [[3.35, 2.325, 7.903], [5.304, 0.462, 9.313], [6.375, 4.39, 4.985], [5.836, 7.497, 4.77], [0.046, 8.208, 6.315], [1.299, 4.998, 9.718], [6.937, 8.939, 1.757], [9.76, 8.687, 1.1], [3.369, 1.531, 2.072], [4.093, 1.96, 4.803], [8.608, 4.037, 0.089], [6.481, 2.582, 9.562], [9.349, 0.252, 3.188], [4.106, 6.951, 2.684], [9.205, 7.2, 3.891], [1.894, 7.414, 8.742], [0.152, 1.914, 1.284], [7.175, 7.269, 10.004], [1.322, 8.352, 3.635], [0.973, 4.201, 4.073], [1.445, 10.126, 1.268], [1.687, 10.344, 6.154], [3.543, 5.064, 4.863], [9.794, 8.206, 9.118], [2.057, 3.957, 1.594], [5.229, 9.968, 5.986], [1.311, 2.37, 9.403], [9.013, 2.613, 8.397], [8.326, 0.56, 0.18], [4.041, 2.889, 10.495], [9.546, 5.631, 8.82], [5.702, 2.216, 6.969]], "Si": [[2.863, 5.914, 6.123], [9.57, 2.477, 6.861]]}}, "run_times": ["melt and quench on the learned potential PET-MAD-S 1.6 (with VASP's single points, to correct its pressure), 6 runs (98 to 102 atoms): 8,183 to 12,867 s each on 4 vCPUs (AMD EPYC).", "r²SCAN+rVV10 relaxation in VASP, 6 runs (98 to 102 atoms): 226 to 535 s each on 16 vCPUs (AMD EPYC, Intel Xeon).", "r²SCAN response to a field in VASP, 4 runs (98 to 100 atoms): 552 to 1,668 s each on 16 vCPUs (AMD EPYC, Intel Xeon).", "r²SCAN+rVV10 force constants in VASP, 4 runs (98 to 100 atoms): 471 to 592 s each on 16 vCPUs (AMD EPYC).", "r²SCAN+rVV10 elastic constants in VASP, 6 runs (98 to 102 atoms): 553 to 1,174 s each on 16 vCPUs (AMD EPYC, Intel Xeon).", "HSE06 levels in VASP, 4 runs (98 to 100 atoms): 92 to 380 s each on 16 vCPUs (AMD EPYC).", "r²SCAN optical spectrum in VASP, 4 runs (98 to 100 atoms): 414 to 504 s each on 16 vCPUs (AMD EPYC, Intel Xeon)."]}